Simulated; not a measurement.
{"formula": "C16H18N2O9", "space_group": "P1", "property": "band gap under pressure", "method": {"name": "r²SCAN+rVV10, from cells of slightly less and more volume with the shape and atoms relaxed, at 0 K", "program": "dft", "known_error": "In our tests of r²SCAN on nine mostly stiff crystals without moments, the gap's dE/d ln V was on average 1.0 eV from the measured one and its dE/dP 7 meV per GPa, though a soft crystal's error per GPa can be many times that."}, "notes": ["Its molecules, chains or layers are only weakly bound to one another, so the modulus, and any slope per GPa, is rough.", "The remaining notes are on the crystal's structure and ground state.", "In a crystal of molecules, the gap in r²SCAN+rVV10 was typically 35 to 45% narrower than by G₀W₀ in our tests."], "structure": {"cell": {"a": 3.649, "b": 9.954, "c": 11.194, "alpha": 86.25, "beta": 80.11, "gamma": 83.62}, "sites": [["C", "1a", 0, 0, 0], ["C", "1a", 0.0289, 0.1307, 0.3995], ["C", "1a", 0.0626, 0.9299, 0.1076], ["C", "1a", 0.1498, 0.9443, 0.8892], ["C", "1a", 0.2667, 0.8027, 0.1046], ["C", "1a", 0.331, 0.5008, 0.5536], ["C", "1a", 0.3546, 0.7335, 0.221], ["C", "1a", 0.3522, 0.8171, 0.8856], ["C", "1a", 0.4053, 0.7455, 0.9937], ["C", "1a", 0.5282, 0.7615, 0.7672], ["C", "1a", 0.6156, 0.2947, 0.572], ["C", "1a", 0.6767, 0.3385, 0.4491], ["C", "1a", 0.7548, 0.1669, 0.611], ["C", "1a", 0.7872, 0.1363, 0.9997], ["C", "1a", 0.8866, 0.2577, 0.3603], ["C", "1a", 0.9619, 0.086, 0.5221], ["H", "1a", 0.0804, -0.0137, 0.5487], ["H", "1a", 0.112, 1.0013, 0.8057], ["H", "1a", 0.2002, 0.0641, 0.3346], ["H", "1a", 0.1584, 0.5935, 0.5768], ["H", "1a", 0.198, 0.4351, 0.0175], ["H", "1a", 0.2993, 0.4043, 0.7259], ["H", "1a", 0.3288, 0.487, 0.1346], ["H", "1a", 0.4761, 0.5278, 0.363], ["H", "1a", 0.5687, 0.6476, 0.9914], ["H", "1a", 0.5061, 0.2747, 0.1003], ["H", "1a", 0.6016, 0.8016, 0.5927], ["H", "1a", 0.595, 0.765, 0.4132], ["H", "1a", 0.7044, 0.1341, 0.7061], ["H", "1a", 0.8951, 0.3644, 0.8866], ["H", "1a", 0.895, 0.5191, 0.8456], ["H", "1a", 0.9373, 0.2928, 0.2659], ["H", "1a", 0.9961, 0.7816, 0.4267], ["H", "1a", 0.9537, 0.9739, 0.194], ["O", "1a", 0.0521, 0.4397, 0.8713], ["O", "1a", 0.3445, 0.8098, 0.308], ["O", "1a", 0.2678, 0.4077, 0.0968], ["O", "1a", 0.438, 0.6074, 0.2256], ["O", "1a", 0.4603, 0.8403, 0.6736], ["O", "1a", 0.6478, 0.1796, 0.1076], ["O", "1a", 0.7263, 0.6531, 0.7577], ["O", "1a", 0.7684, 0.7484, 0.4736], ["O", "1a", 0.7499, 0.2015, 0.9044], ["N", "1a", 0.4009, 0.4002, 0.6336], ["N", "1a", 0.492, 0.4674, 0.4424]], "relaxed_in": "r²SCAN+rVV10", "starting_structure": "a measured one from the Crystallography Open Database"}, "values": {"gap_slope_with_pressure_meV_per_GPa": -282, "gap_slope_with_log_volume_eV": 4.07, "least_direct_gap_slope_with_log_volume_eV": 3.18, "hydrostatic_bulk_modulus_GPa": 14.5}, "ground_state": {"method": "r²SCAN+rVV10", "program": "dft", "energy_above_hull_meV_per_atom": 142, "band_gap_eV": 2.9, "magnetic_order": "none"}, "notes_on_the_results": {"notes": ["With 2% less and more volume (steps of 0.02 in ln V), and the shape and atoms relaxed, the pressure changes by +0.31 and −0.26 GPa, which is a bulk modulus of 14.5 GPa. Each 1% of volume changes a by 0.70%, b by 0.23% and c by 0.08%, and the angles too.", "The r²SCAN+rVV10 gap changes by −84 meV when squeezed and by +79 meV when stretched, so dE/d ln V is 4.07 eV and dE/dP is −281.8 meV per GPa.", "The least direct gap changes by −65 meV when squeezed and by +63 meV when stretched, so its dE/d ln V is 3.18 eV and its dE/dP is −220.1 meV per GPa.", "The remaining notes are on the crystal's structure and ground state.", "Its volume ends 8% smaller than in the measured structure from which it began. The calculation leaves out thermal and zero-point expansion."]}, "run_times": {"this_property": ["r²SCAN+rVV10 relaxation in a fixed cell, 11 runs (45 atoms, 108 k-points): from 36 s (1 step) to 2.6 min (8 steps) on 16 vCPUs (Intel Xeon), summing to 18 min.", "r²SCAN+rVV10 single point with band energies, 3 runs (45 atoms, 24 k-points): from 22 s (bands at 44 k-points) to 30 s (bands at 30 k-points) on 16 vCPUs (Intel Xeon), summing to 75 s.", "Together these used 5.1 vCPU-hours."]}}